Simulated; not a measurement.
{"formula": "Ba7SrTi8O24", "space_group": "I4mm", "property": "surface energy and band edges", "of": {"face": "(0 0 1)", "terminations": ["Sr (out of Ba3Sr), with 8 O at 1.88 Å beneath it as cut", "3 Ba (out of Ba3Sr), with 4 O at 0.13 Å beneath it as cut"]}, "method": {"name": "r²SCAN on a slab", "program": "dft"}, "notes": ["The cut shares one plane's atoms unevenly between the two sides, and a face that ends in a whole plane can have very different values.", "The cut breaks 19.1 Ba–O (2.77 to 2.79 Å), 12.7 Sr–O (2.76 to 2.94 Å) and 6.4 Ti–O (2.24 Å) bonds per nm², for the two new faces together.", "The slab's two sides differ, so its energy and stress are their means, and any pair of numbers is in the order of the terminations.", "The slab is bare and stoichiometric. A learned potential (PET-OMat) chose its cut.", "The remaining notes are on the crystal's structure and ground state.", "The gap in r²SCAN is typically 20 to 30% too narrow, by our tests."], "caution": "Some of these results are doubtful; see the notes after them.", "values": {"mean_surface_energy_J_per_m2": null, "ionisation_energy_eV": null, "electron_affinity_eV": null}, "structure": {"cell": {"a": 7.928, "c": 16.353}, "sites": [["Ba", "2a", 0, 0, 0], ["Ba", "2a", 0, 0, 0.2486], ["Ba", "2a", 0, 0, 0.4981], ["Ba", "4b", 0, 0.5, 0.2488], ["Ba", "4b", 0, 0.5, 0.499], ["Sr", "2a", 0, 0, 0.7528], ["Ti", "8c", 0.2482, 0.2482, 0.6292], ["Ti", "8c", 0.2489, 0.2489, 0.8774], ["O", "8c", 0.2455, 0.2455, 0.7406], ["O", "8c", 0.2494, 0.2494, 0.9894], ["O", "8d", 0.2466, 0, 0.8671], ["O", "8d", 0.2481, 0, 0.6189], ["O", "8d", 0.251, 0, 0.1201], ["O", "8d", 0.2511, 0, 0.3679]], "relaxed_in": "r²SCAN", "starting_structure": "an ordered model of a disordered alloy, made by putting other elements into a structure from the Materials Project or the Crystallography Open Database and relaxing it with the learned potential PET-OMat", "slab": {"atoms": 120, "thickness_A": 24.5, "surface_cell": {"a": 7.93, "b": 7.93, "gamma": 90.0}}}, "ground_state": {"method": "r²SCAN", "program": "dft", "energy_above_hull_meV_per_atom": 4, "magnetic_order": "none"}, "notes_on_the_results": {"notes": ["As cut, the slab has an electric field inside, from a polar cut or from charge that passes between its sides, and it wasn't relaxed. Another termination of this face needn't have one. Such a field tilts a slab's levels, and makes its energy depend on its thickness. So its figures are unreliable, and none is given as a value."], "on_the_method": {"known_error": "None applies, since it gives no value."}}, "run_times": {"this_property": ["The learned potential PET-OMat, first guess at the structure, which DFT may not use (40 atoms): 13 s on 4 vCPUs (AMD EPYC).", "The learned potential PET-OMat, screening and relaxations of candidate slabs, 7 runs: from 84 s (at most 128 atoms, 1 face) to 10 min (at most 200 atoms, 6 faces) on 16 vCPUs, summing to 26 min.", "r²SCAN single point, 29 runs: from 27 s (40 atoms, 42 k-points) to 6.4 min (120 atoms, 49 k-points, cell with vacuum) on 16 vCPUs (AMD EPYC), summing to 80 min.", "r²SCAN single point, 4 runs (cell with vacuum): from 11 min (240 atoms, 24 k-points) to 13 min (200 atoms, 28 k-points) on 32 vCPUs (AMD EPYC), summing to 48 min.", "r²SCAN single point, 4 runs (40 atoms): from 38 s (3×3×3 k-mesh) to 72 s (36 k-points) on 4 vCPUs, summing to 3.9 min.", "r²SCAN relaxation in a fixed cell, 6 runs (cell with vacuum): from 72 s (80 atoms, 4 k-points, 9 steps) to 4.0 min (200 atoms, 3 k-points, 9 steps) on 16 vCPUs (AMD EPYC), summing to 14 min.", "r²SCAN single point with band energies, 3 runs (bands at 14 k-points, cell with vacuum): from 3.0 min (120 atoms, 9 k-points) to 9.0 min (200 atoms, 6 k-points) on 16 vCPUs (AMD EPYC), summing to 20 min.", "r²SCAN single point with band energies (40 atoms, 16 k-points, bands at 1 k-point): 14 s on 4 vCPUs (AMD EPYC).", "HSE06 single point with band energies (40 atoms, 16 k-points, bands at 3 k-points): 88 s on 16 vCPUs (AMD EPYC).", "HSE06 single point, 3 runs (cell with vacuum): from 31 min to 63 min (both of those: 120 atoms, 2 k-points) on 32 vCPUs, summing to 2.1 h.", "Together these used 132 vCPU-hours.", "These runs were for 10 cuts of its faces together."]}}